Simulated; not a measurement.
{"formula": "NiTa3S6", "space_group": "P6_322", "property": "surface energy and work function", "of": {"face": "(1 0 -1 1)", "terminations": ["S, with Ta at 0.60 Å, S at 0.77 Å, S at 1.20 Å, Ta at 1.36 Å, S at 1.54 Å, S at 1.97 Å, Ta at 2.12 Å, S at 2.31 Å and Ni at 2.52 Å beneath it as cut", "S, with Ta at 0.58 Å, S at 0.77 Å, S at 1.20 Å, Ta at 1.35 Å, S at 1.54 Å and Ni at 1.75 Å beneath it as cut"]}, "method": {"name": "r²SCAN on a slab", "program": "dft", "known_error": "In our r²SCAN tests on four faces of Fe and Ni, work functions were 0.25 to 1.0 eV too low, and Fe's mean surface energy matched measurement; other magnets' are untested."}, "notes": ["Those differ slightly, which adds to the error of any difference between the runs, and can by itself fail a check.", "The slab was started in the crystal's magnetic order, and no other was tried at the face.", "The surface stress is rough: in our test on one face of a metal, it went from 0.8 to 1.9 N/m with the mesh and the thickness.", "The moments are sizes, for each element's outermost atoms, however deep those lie. Each is within a sphere whose radius is about 0.4 of its atom's shortest bond, so a change in that bond at the face changes the value by that alone.", "The cut isn't flat, but goes round some atoms.", "The cut breaks 10.7 Ta–S (2.46 to 2.50 Å), 10.7 Ta–Ta (3.33 Å) and 4.0 Ni–S (2.41 Å) bonds per nm², for the two new faces together.", "The slab's two sides differ, so its energy and stress are their means, and any pair of numbers is in the order of the terminations.", "The slab is bare and stoichiometric. A learned potential (PET-OMat) chose its cut and starting positions, from which r²SCAN relaxed it, with its middle held. A reconstruction may have been missed, and no other thickness was tried.", "The values leave out spin–orbit coupling.", "The remaining notes are on the crystal's structure and ground state.", "Without a U, r²SCAN can turn an insulating sulfide or selenide with moments into a metal, as r²SCAN did GaV₄S₈ in our tests, though most such metals had no gap in HSE06 either.", "r²SCAN can give a metal moments that are too large, or that the real one lacks, and can choose the wrong order."], "values": {"mean_surface_energy_J_per_m2": 1.34, "work_function_eV": [4.67, 4.55], "mean_tensile_surface_stress_averaged_over_directions_N_per_m": 0.3, "outer_atoms_move_out_from_slab_middle_A": [{"S": 0.06}, {"S": 0.08}], "moment_within_spheres_of_topmost_atoms_μB": [{"Ni": 0.87}, {"Ni": 0.81}], "their_moment_within_spheres_in_the_crystal_μB": [{"Ni": 1.19}, {"Ni": 1.19}]}, "structure": {"cell": {"a": 5.768, "c": 12.02}, "sites": [["Ni", "2c", "1/3", "2/3", 0.25], ["Ta", "2a", 0, 0, 0], ["Ta", "4f", "1/3", "2/3", 0.5028], ["S", "12i", -0.0005, 0.3324, 0.8703]], "relaxed_in": "r²SCAN", "starting_structure": "a calculated one from the Materials Cloud three-dimensional crystals database, as copied in the data set Massive Atomic Diversity", "slab": {"atoms": 60, "thickness_A": 13.8, "surface_cell": {"a": 5.77, "b": 13.33, "gamma": 77.5}}}, "ground_state": {"method": "r²SCAN", "program": "dft", "energy_above_hull_meV_per_atom": 0, "magnetic_order": "antiferromagnetic"}, "notes_on_the_results": {"notes": ["Another cut of this face gives 1.38 J/m², as the mean of its two sides."]}, "run_times": {"this_property": ["The learned potential PET-OMat, first guess at the structure, which DFT may not use (20 atoms): 11 s on 4 vCPUs (AMD EPYC).", "The learned potential PET-OMat, screening and relaxations of candidate slabs, 4 runs: from 57 s (at most 96 atoms, 1 face) to 7.5 min (at most 150 atoms, 5 faces) on 16 vCPUs, summing to 12 min.", "r²SCAN relaxation in a fixed cell (20 atoms, 49 k-points, spin-polarised, cell with vacuum, 4 steps): 2.3 min on 4 vCPUs (Intel Xeon Platinum 8488C).", "r²SCAN relaxation in a fixed cell (40 atoms, 28 k-points, spin-polarised, cell with vacuum, 5 steps): 8 s on one H100 GPU.", "r²SCAN relaxation in a fixed cell, 4 runs (60 atoms, 21 k-points, spin-polarised, cell with vacuum): from 4.0 min (6 steps) to 7.5 min (7 steps) on 16 vCPUs (AMD EPYC), summing to 24 min.", "r²SCAN single point, 6 runs (spin-polarised): from 40 s (20 atoms, 600 k-points) to 4.9 min (20 atoms, 750 k-points) on 16 vCPUs (AMD EPYC), summing to 17 min.", "r²SCAN single point, 2 runs (60 atoms, 50 k-points, spin-polarised, cell with vacuum): 5.0 to 24 min each on 32 vCPUs.", "r²SCAN single point, 2 runs (spin-polarised): 29 min (40 atoms, 360 k-points) and 68 min (60 atoms, 50 k-points, cell with vacuum) on 16 vCPUs (AMD EPYC).", "Together these used 55 vCPU-hours and 8 s of an H100.", "These runs were for 6 cuts of its faces together."]}}